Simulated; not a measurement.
{"formula": "KBiCdCl6", "space_group": "P-31c", "property": "orbital make-up of the electronic states", "method": {"name": "r²SCAN+rVV10, with Löwdin's projections of the states", "program": "our DFT code", "known_error": "In our tests on 61 crystals, our DFT code and VASP agreed within 0.05 eV on a centre and 1 point on a share nine times in ten, but another choice of orbitals often changes a share by 10 to 60% of itself, and typically moves a centre by 0.1 eV, or by 0.3 for an early metal's d and 0.7 for a metal's p."}, "notes": ["Our DFT code projects the states on free atoms' orbitals, made orthogonal by Löwdin's method, and our own script averages over energy, so counts and shares are approximate.", "A shell's centre is the mean energy of the middle 80% of its filled states, over all its element's atoms, and its marks are the means around their 10% and 90% points. Its count includes its share of the bonds, so a formally empty shell has one too.", "In our tests against measurement (in arXiv:1505.05245 and arXiv:2007.11150), r²SCAN put the d states of Zn and Cd 1.6 to 3.2 eV too high.", "Energies are from the valence-band top, and states are counted down to −17 eV. A shell may have gaps between its marks, so its centre is a mean and needn't be a level. Weight in a distant band can pull a mark far out, and the centre too.", "The shares of the highest filled and the lowest empty state are means over any states that are degenerate with them. Those within 0.3 eV can differ, since a flatter band nearby can outweigh that state.", "The rest of the states lies in shells that aren't named, such as most elements' outer s, or in no orbital, as between the atoms. Most metals' empty p shells aren't projected on, so their neighbours' counts and shares take in part of that weight.", "These states are calculated without spin–orbit coupling, which would split Bi 6p.", "The remaining notes are on the crystal's structure and ground state.", "Without spin–orbit coupling, the gap in r²SCAN+rVV10 of a compound of Pb, Bi or Po can be far wider than the real one, as it is in PbTe and Bi₂Te₃.", "With spin–orbit coupling a gap in r²SCAN+rVV10 is usually too narrow, so it needn't be nearer the real one than the gap without."], "structure": {"cell": {"a": 6.936, "c": 13.066}, "sites": [["K", "2b", 0, 0, 0], ["Bi", "2c", "1/3", "2/3", 0.25], ["Cd", "2d", "2/3", "1/3", 0.25], ["Cl", "12i", 0.0097, 0.3728, 0.6334]], "relaxed_in": "r²SCAN+rVV10", "starting_structure": "a calculated one from the Alexandria database"}, "values": {"filled_shells": {"K 3p": {"electrons_per_atom": 6.0, "centre_eV": -11.32, "lower_mark_eV": -11.3, "upper_mark_eV": -11.3}, "Bi 6s": {"electrons_per_atom": 2.0, "centre_eV": -8.58, "lower_mark_eV": -12.6, "upper_mark_eV": -1.1}, "Bi 6p": {"electrons_per_atom": 1.8, "centre_eV": null, "lower_mark_eV": null, "upper_mark_eV": -2.5}, "Cd 4d": {"electrons_per_atom": 10.0, "centre_eV": -6.6, "lower_mark_eV": -6.7, "upper_mark_eV": -6.1}, "Cl 3p": {"electrons_per_atom": 5.6, "centre_eV": -1.49, "lower_mark_eV": -3.2, "upper_mark_eV": -0.5}}, "shares_within_0.3_eV_of_the_valence_band_top_percent": {"Cl 3p": 84, "Bi 6s": 15, "the rest": 1}, "shares_within_0.3_eV_of_the_conduction_band_bottom_percent": {"Bi 6p": 63, "Cl 3p": 23, "the rest": 15}, "shares_of_the_highest_filled_state_percent": {"Cl 3p": 84, "Bi 6s": 15, "the rest": 1}, "shares_of_the_lowest_empty_state_percent": {"Bi 6p": 60, "Cl 3p": 19, "the rest": 21}}, "ground_state": {"method": "r²SCAN+rVV10", "program": "our DFT code", "energy_above_hull_meV_per_atom": 20, "magnetic_order": "none"}, "notes_on_the_results": {"notes": ["Part of Bi 6p lies far down, among the s bands, which pull its lower mark down to −13.9 eV, and can pull its centre too, which comes out at −4.41 eV, so neither is given as a value.", "The highest energy at which K 3p holds most of the states is −11.30 eV, and the next band begins 2.15 eV above that."]}, "run_times": {"this_property": ["Our DFT code, r²SCAN+rVV10 single point with density of states (18 atoms, 48 k-points, 405-point k-mesh for the density of states): 51 s on 16 vCPUs (Intel Xeon)."]}}